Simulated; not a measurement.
{"formula": "W2NiIr", "space_group": "Pmmm", "property": "orbital make-up of the electronic states", "method": {"name": "r²SCAN, with Löwdin's projections of the states", "program": "our DFT code", "known_error": "In our tests on 61 crystals, our DFT code and VASP agreed within 0.05 eV on a centre and 1 point on a share nine times in ten, but another choice of orbitals often changes a share by 10 to 60% of itself, and typically moves a centre by 0.1 eV, or by 0.3 for an early metal's d and 0.7 for a metal's p."}, "notes": ["Our DFT code projects the states on free atoms' orbitals, made orthogonal by Löwdin's method, and our own script averages over energy, so counts and shares are approximate.", "A shell's centre is the mean energy of the middle 80% of its filled states, over all its element's atoms, and its marks are the means around their 10% and 90% points. Its count includes its share of the bonds, so a formally empty shell has one too.", "Energies are from the Fermi level, and states are counted down to −12 eV, or −17 for W 5d. A shell may have gaps between its marks, so its centre is a mean and needn't be a level. Weight in a distant band can pull a mark far out, and the centre too.", "Densities of states are of both spins, and are converged to about 5%, except beside narrow peaks and in dips. Those at the Fermi level are averaged over about 0.1 eV, so beside a steep edge they take in its tail.", "The rest of the states lies in shells that aren't named, such as most elements' outer s, or in no orbital, as between the atoms. Most metals' empty p shells aren't projected on, so their neighbours' counts and shares take in part of that weight.", "These states are calculated without spin–orbit coupling, which would split Ir 5d and W 5d."], "structure": {"cell": {"a": 2.72, "b": 3.876, "c": 5.339}, "sites": [["W", "2q", 0, 0, 0.2448], ["Ni", "1f", 0.5, 0.5, 0], ["Ir", "1h", 0.5, 0.5, 0.5]], "relaxed_in": "r²SCAN", "starting_structure": "a calculated one from the Alexandria database"}, "values": {"filled_shells": {"W 5d": {"electrons_per_atom": 5.0, "centre_eV": -3.28, "lower_mark_eV": -6.1, "upper_mark_eV": -0.8}, "Ni 3d": {"electrons_per_atom": 8.8, "centre_eV": -2.27, "lower_mark_eV": -4.1, "upper_mark_eV": -0.9}, "Ir 5d": {"electrons_per_atom": 7.8, "centre_eV": -3.99, "lower_mark_eV": -6.3, "upper_mark_eV": -1.4}}, "states_at_the_fermi_level_per_eV_per_atom": 0.63, "mean_states_per_eV_per_atom_in_ranges_from_the_fermi_level": {"−1.5 to 0 eV": 0.85, "−0.3 to 0 eV": 0.58, "0 to 0.3 eV": 0.67, "0 to 1.5 eV": 0.68}, "shares_at_the_fermi_level_percent": {"W 5d": 47, "Ni 3d": 32, "Ir 5d": 12, "the rest": 10}, "states_at_the_fermi_level_per_eV_per_atom_of_its_element": {"W 5d": 0.58, "Ni 3d": 0.79, "Ir 5d": 0.31}}, "ground_state": {"method": "r²SCAN", "program": "our DFT code", "energy_above_hull_meV_per_atom": 92, "magnetic_order": "none"}, "notes_on_the_results": {"notes": ["Within 1.5 eV of the Fermi level the density of states, per eV and atom and averaged over about 0.1 eV, is highest (1.34) at the lower end of that range. Within 1.5 eV of the Fermi level it is lowest (0.50) at +0.60 eV."]}, "run_times": {"this_property": ["Our DFT code, r²SCAN single point with density of states (4 atoms, 819 k-points, 4,896-point k-mesh for the density of states): 27 s on 4 vCPUs (AMD EPYC)."]}}